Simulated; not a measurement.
{"formula": "YMgO(BO3)", "space_group": "Pnma", "property": "refractive index and optical absorption", "method": {"name": "r²SCAN by independent particles, moved to HSE06's gap, without excitons, local fields, phonons or spin–orbit coupling", "program": "dft", "known_error": "In our tests on 54 crystals with direct gaps over 1.2 eV, it missed the refractive index measured below the gap by 3% on average, while Abbe numbers were about a quarter too high, and absorption near the edge was often only half the measured."}, "notes": ["The onsets share the error of HSE06's gap. In our tests on 19 crystals other than halides to which it gave over 6 eV, HSE06 missed the measured gap, mostly an edge of absorption, by 0.65 eV on average, and was usually too narrow.", "The remaining notes are on the crystal's structure and ground state.", "The gap in r²SCAN is typically 20 to 30% too narrow, by our tests."], "structure": {"cell": {"a": 9.782, "b": 3.459, "c": 9.491}, "sites": [["Mg", "4c", 0.0884, 0.25, 0.1953], ["Y", "4c", 0.1203, 0.25, 0.5925], ["B", "4c", 0.1764, 0.25, 0.8821], ["O", "4c", 0.0104, 0.25, 0.386], ["O", "4c", 0.0404, 0.25, 0.8436], ["O", "4c", 0.2169, 0.25, 0.0224], ["O", "4c", 0.2732, 0.25, 0.7745]], "relaxed_in": "r²SCAN", "starting_structure": "a guess, made by putting other elements into a known structure and scaling its cell"}, "values": {"refractive_index_at_long_wavelengths": 1.73, "electronic_permittivity": 2.99, "refractive_index_at_589_nm": 1.75, "refractive_index_at_589_nm_by_polarisation": {"along a": 1.75, "along b": 1.74, "along c": 1.75}, "birefringence_at_long_wavelengths": 0.016, "birefringence_at_589_nm": 0.017, "abbe_number": 61, "onset_of_direct_absorption_at_1_per_μm_eV": 6.41, "onset_above_band_gap_eV": 0.28, "onset_of_direct_absorption_at_10_per_μm_eV": 7.56, "direct_absorption_at_589_nm_per_μm": 0, "efficiency_of_an_ideal_solar_cell_0.5_μm_thick_by_direct_absorption_percent": 0.0}, "ground_state": {"method": "r²SCAN", "program": "dft", "energy_above_hull_meV_per_atom": 60, "magnetic_order": "none"}, "notes_on_the_results": {"notes": ["Every transition is moved up by 1.10 eV, which makes the least direct gap 6.13 eV, as in HSE06. That is also its band gap.", "The transition across r²SCAN's least direct gap, at Γ, is forbidden or nearly so: its Kane energy 2|p|²/m is under 0.01 eV. The first transition at that point whose mean Kane energy is 1 eV or more lies 0.23 eV higher.", "Some polarisation reaches 1 per μm at 6.37 eV, and at 6.99 eV all of them do, a spread of 0.62 eV. By axis, it is first reached at 6.59 eV along a, 6.99 eV along b and 6.37 eV along c.", "Up to 13 eV, the mean ε₂, smoothed by 0.1 eV, has peaks of 4.3 at 10.3 eV and 4.3 at 11.5 eV."]}, "run_times": {"this_property": ["HSE06 single point with band energies (28 atoms, 24 k-points, bands at 4 k-points): 37 s on 16 vCPUs (AMD EPYC).", "r²SCAN single point with independent-particle optics, 2 runs (28 atoms, 48 k-points): 31 s (1 k-point for the optics, 69 empty bands) and 7.8 min (94 empty bands, k·p interpolation between the k-points) on 4 vCPUs (AMD EPYC).", "Together these used 43 vCPU-minutes."]}}